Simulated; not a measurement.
{"formula": "Rh5PdGa6", "space_group": "Immm", "property": "plasma frequency and Fermi velocity", "method": {"name": "r²SCAN", "program": "The DFT code and BoltzTraP2 26.3.1", "known_error": "In our tests on 28 metals, its plasma frequencies missed the measured ones by 13% in the median and were mostly too high, most of all in the magnets Fe and FeSn, at 1.7 and 2.6 times the measured."}, "notes": ["BoltzTraP2 interpolated the bands from 4232 irreducible k-points. The sums over the Fermi surface are at 300 K, without spin–orbit coupling. The plasma frequency is Drude's, unscreened. All electrons are taken to have one mean free path λ, which isn't calculated. Correlations that make electrons heavier are left out."], "structure": {"cell": {"a": 4.298, "b": 5.925, "c": 12.918}, "sites": [["Rh", "2a", 0, 0, 0], ["Rh", "4i", 0, 0, 0.333], ["Rh", "4j", 0.5, 0, 0.164], ["Pd", "2d", 0.5, 0, 0.5], ["Ga", "4h", 0, 0.252, 0.5], ["Ga", "8l", 0, 0.2487, 0.1687]], "relaxed_in": "r²SCAN", "starting_structure": "a calculated one from the Alexandria database"}, "values": {"plasma_frequency_eV": 4.76, "rms_fermi_velocity_1e5_m_per_s": 4.99, "resistivity_times_mean_free_path_1e-16_ohm_m2": 13.6, "lowest_plasma_frequency_eV": 4.53, "highest_plasma_frequency_eV": 5.06, "resistivity_times_mean_free_path_along_best_axis_1e-16_ohm_m2": 10.6, "resistivity_times_mean_free_path_along_worst_axis_1e-16_ohm_m2": 16.1}, "ground_state": {"method": "r²SCAN", "program": "dft", "energy_above_hull_meV_per_atom": 37, "magnetic_order": "none"}, "notes_on_the_results": {"notes": ["The plasma frequency is 5.06 eV along a, 4.68 along c and 4.53 along b, with a root mean square of 4.76. On their own k-mesh, these sums have 0.48 states per eV and atom at the Fermi level.", "The resistivity times λ is 10.6 × 10⁻¹⁶ Ω m² along a, 15.8 along c and 16.1 along b, with a harmonic mean of 13.6."]}, "run_times": {"this_property": ["r²SCAN single point with band energies, 13 runs (12 atoms, 243 k-points): from 7 s (bands at 93 k-points) to 26 s (bands at 1,058 k-points) on 16 vCPUs, summing to 4.0 min.", "BoltzTraP2, band interpolation and Boltzmann transport, 4 runs (12 atoms, 7 bands): from 7 s (93 irreducible k-points) to 18 s (1,513 irreducible k-points) on 4 vCPUs (Intel Xeon), summing to 44 s.", "BoltzTraP2, band interpolation and Boltzmann transport (12 atoms, 7 bands, 4,232 irreducible k-points): 61 s on 32 vCPUs (AMD EPYC).", "Together these used 1.7 vCPU-hours."]}}